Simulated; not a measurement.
{"formula": "SrIn2As2", "space_group": "P6_3/mmc", "property": "relaxed structure and ground state", "method": {"name": "r²SCAN0", "program": "dft", "in_general": "The crystal is relaxed with density functional theory in a plane-wave PAW code, using r²SCAN0, a hybrid of r²SCAN with a quarter of exact exchange, with spin. DFT starts from a learned potential's guess (PET-MAD or PET-OMat) where that lies near the starting structure, and from the starting structure too where the guess goes far. A few collinear magnetic orders are tried wherever a moment survives, and the relaxation keeps the starting symmetry unless such an order lowers it. All this is at 0 K, for perfectly ordered crystals, without zero-point energy, spin–orbit coupling, a Hubbard U or long-range dispersion forces. Here r²SCAN relaxes each crystal first and searches its magnetic orders. r²SCAN0 then relaxes it again on a coarser k-mesh, and its energy is corrected to the usual mesh by the change that r²SCAN shows between the two. In HSE06, where we tested it, that leaves an error of about 2 meV per atom in an insulator, and up to 20 in a metal. Where both functionals give a crystal no moments and a gap of over 0.15 eV, and r²SCAN shows that the coarser mesh displaces its structure, that is corrected in the same way.", "caveats": ["r²SCAN0 is meant for wide gaps. In our tests, those that it put under 5 eV were 0.8 eV too wide on average."]}, "values": {"volume_Å3_per_atom": 28.08, "density_g_per_cm3": 5.53, "formation_energy_eV_per_atom": -0.871, "band_gap_eV": 1.07, "least_direct_gap_eV": 1.07, "magnetic_order": "none"}, "structure": {"cell": {"a": 4.225, "c": 18.161}, "sites": [["Sr", "2a", 0, 0, 0], ["In", "4f", "1/3", "2/3", 0.1735], ["As", "4f", "1/3", "2/3", 0.6095]], "relaxed_in": "r²SCAN0", "starting_structure": "a calculated one from the Materials Project", "before_relaxation": {"space_group": "P6_3/mmc", "cell": {"a": 4.259, "c": 18.205}, "sites": [["Sr", "2a", 0, 0, 0], ["In", "4f", "1/3", "2/3", 0.1731], ["As", "4f", "1/3", "2/3", 0.6088]]}}, "notes_on_the_results": {"notes": ["Relaxed SrIn₂As₂: space group P6_3/mmc, 10 atoms in the primitive cell, 28.08 Å³ per atom, 5.53 g/cm³", "Neighbours: Sr has 6 As at 3.15 Å [SrAs₆ octahedron, angles 84 to 96°]. In has 3 As at 2.70 Å and 1 In at 2.78 Å [InAs₃, with angles of 103°]. As has 3 In at 2.70 Å and 3 Sr at 3.15 Å. The shortest Sr–In distance is 3.98 Å.", "Formation energy: −0.871 eV per atom, from fcc Sr (space group Fm-3m, ferromagnetic in the lowest state that our search found in r²SCAN0, unlike the real metal), tetragonal In (space group I4/mmm) and grey As (space group R-3m).", "Magnetism: no moments.", "r²SCAN had relaxed the crystal to 28.51 Å³ per atom.", "Band gap (r²SCAN0): 1.07 eV, direct, at Γ. On this structure r²SCAN's gap is 0.11 eV, and direct. r²SCAN0 is meant for wide gaps. In our tests, those that it put under 5 eV were 0.8 eV too wide on average."]}, "run_times": {"this_calculation": ["r²SCAN single point, 6 runs (10 atoms): from 7 s (128 k-points, light settings) to 28 s (432 k-points) on 4 vCPUs, summing to 87 s.", "r²SCAN relaxation (10 atoms, 162 k-points, 5 steps): 21 s on 4 vCPUs (Intel Xeon 6975P-C).", "r²SCAN0 relaxation (10 atoms, 72 k-points, 5 steps): 2.2 min on 16 vCPUs (Intel Xeon).", "r²SCAN single point with band energies, 3 runs (10 atoms, 128 k-points): from 8 s (bands at 3 k-points) to 18 s (bands at 66 k-points) on 4 vCPUs (AMD EPYC), summing to 34 s.", "r²SCAN0 single point (10 atoms, 98 k-points): 56 s on 16 vCPUs (AMD EPYC).", "r²SCAN0 single point with band energies (10 atoms, 98 k-points, bands at 2 k-points): 62 s on 16 vCPUs (Intel Xeon).", "Together these used 77 vCPU-minutes."]}}